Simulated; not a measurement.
{"material": "amorphous Ti₀.₇Ta₀.₃O₂.₁₅ on 4H-SiC", "family": "amorphous insulators on GaN and silicon carbide", "design": {"channel": "4H-SiC", "host": "Ti", "guest": "Ta", "share": 0.3, "nitrogen": 0}, "what": "one periodic stack of amorphous Ti₀.₇Ta₀.₃O₂.₁₅ and 4H-SiC(0001), with two interfaces", "formula": "Ta10Ti23C120H24O83Si120", "method": "Quenched from the melt with the learned potential PET-MAD, and partly relaxed in r²SCAN with the channel's inner planes held. The barriers use this stack's line-up, HSE06 edges for the channel, and dielectric-dependent PBE0 edges for the vibrating glass. The channel is two mirrored halves, whose backs are capped with hydrogen and face each other across a gap.", "check_against_measurements": {"summary": "Barriers for holes were compared with 18 photoemission values from three groups, mostly of simple oxides on GaN. A change of insulator within one group's values was 0.63 eV off, against 1.03 eV for predicting no change, but among the metal oxides alone it was hardly better than predicting no change. Barriers for electrons failed the same check (1.6 eV off, no better than no change), and oxynitrides, the interface's own dipole and the other properties are unchecked.", "properties": {"barrier for holes": {"bar": "missed, with an error in a change of 0.63 eV, where 0.5 was allowed and predicting no change gives 1.03", "least_change_taken_as_resolved": "0.65 eV"}}, "failed": {"barrier for electrons": "an error in a change of 1.63 eV, against a bar of 0.50 and 1.60 for predicting no change"}}, "known_limit": "Against 12 measured cases on GaN and SiC, ten of this method's conduction edges were within about 0.8 eV, as often high as low. MgO's was about 3 eV too low, and that of an oxide of Al and Ti 1.5 eV too high. So a change in the barrier for electrons between insulators was no better than predicting none.", "caveats": ["By our own rule, a cell is partly crystallised if its cations' strongest Bragg peak is over half a perfect crystal's. Glassy ones have 0.15 to 0.4 of it, and some lie between.", "The hybrid's gaps of these glasses can miss those of real films by about 2 eV either way. Silica's is 9.9 eV against a measured 8.9 (Afanas'ev and Stesmans, 2000), and MgO's barriers on GaN are 2.3 eV for holes and 0.1 for electrons, against a measured 1.2 and 2.8 (Supardan and colleagues, 2019)."], "quench_ps": 13.8, "partly_crystallised": false, "strongest_bragg_peak_of_the_cations": 0.218, "barriers_ev": {"electrons": -0.265, "holes": 2.004}, "r2scan_gap_at_one_k_point_ev": 1.782, "largest_force_left_ev_angstrom": 0.449, "structure_from_learned_potential": {"lattice_angstrom": [[9.228, 5.328, 0.0], [-9.228, 5.328, 0.0], [0.0, 0.0, 46.899]], "sites_fractional": [["Si", 0.0011, 0.5037, 0.5853], ["Si", 0.1659, 0.8324, 0.5845], ["Si", 0.0009, 0.0026, 0.5851], ["Si", 0.168, 0.3328, 0.5845], ["Si", 0.3316, 0.6652, 0.5813], ["Si", 0.3316, 0.1674, 0.5862], ["Si", 0.4968, 0.4997, 0.5838], ["Si", 0.6627, 0.8305, 0.585], ["Si", 0.4993, 0.9977, 0.584], ["Si", 0.6627, 0.3283, 0.586], ["Si", 0.8276, 0.6649, 0.585], ["Si", 0.8296, 0.1666, 0.5854], ["C", 0.1659, 0.6672, 0.5699], ["C", 0.3329, 0.0014, 0.5719], ["C", 0.1672, 0.167, 0.5709], ["C", 0.3313, 0.4983, 0.5698], ["C", 0.4992, 0.8326, 0.5702], ["C", 0.4989, 0.3327, 0.5719], ["C", 0.6633, 0.666, 0.5705], ["C", 0.8311, 0.9992, 0.5723], ["C", 0.6644, 0.1655, 0.5708], ["C", 0.8301, 0.4975, 0.5723], ["C", 0.9976, 0.8326, 0.572], ["C", 0.9996, 0.3335, 0.5724], ["Si", 0.1662, 0.6667, 0.5303], ["Si", 0.3333, 0.0007, 0.5312], ["Si", 0.167, 0.1668, 0.5309], ["Si", 0.3329, 0.4993, 0.5301], ["Si", 0.5002, 0.8335, 0.5303], ["Si", 0.4999, 0.333, 0.5312], ["Si", 0.6661, 0.6666, 0.5307], ["Si", 0.8329, 0.9998, 0.5314], ["Si", 0.6663, 0.1668, 0.5309], ["Si", 0.8324, 0.4992, 0.5314], ["Si", 0.9994, 0.8332, 0.5313], ["Si", 0.9999, 0.3333, 0.5314], ["C", 0.1667, 0.5, 0.5173], ["C", 0.3333, 0.8333, 0.5173], ["C", 0.1667, 1.0, 0.5173], ["C", 0.3333, 0.3333, 0.5173], ["C", 0.5, 0.6667, 0.5173], ["C", 0.5, 0.1667, 0.5173], ["C", 0.6667, 0.5, 0.5173], ["C", 0.8333, 0.8333, 0.5173], ["C", 0.6667, 1.0, 0.5173], ["C", 0.8333, 0.3333, 0.5173], ["C", 0.0, 0.6667, 0.5173], ["C", 0.0, 0.1667, 0.5173], ["Si", 0.1667, 0.5, 0.4769], ["Si", 0.3333, 0.8333, 0.4769], ["Si", 0.1667, 1.0, 0.4769], ["Si", 0.3333, 0.3333, 0.4769], ["Si", 0.5, 0.6667, 0.4769], ["Si", 0.5, 0.1667, 0.4769], ["Si", 0.6667, 0.5, 0.4769], ["Si", 0.8333, 0.8333, 0.4769], ["Si", 0.6667, 1.0, 0.4769], ["Si", 0.8333, 0.3333, 0.4769], ["Si", 0.0, 0.6667, 0.4769], ["Si", 0.0, 0.1667, 0.4769], ["C", 0.1667, 0.6667, 0.4635], ["C", 0.3333, 0.0, 0.4635], ["C", 0.1667, 0.1667, 0.4635], ["C", 0.3333, 0.5, 0.4635], ["C", 0.5, 0.8333, 0.4635], ["C", 0.5, 0.3333, 0.4635], ["C", 0.6667, 0.6667, 0.4635], ["C", 0.8333, 0.0, 0.4635], ["C", 0.6667, 0.1667, 0.4635], ["C", 0.8333, 0.5, 0.4635], ["C", 0.0, 0.8333, 0.4635], ["C", 0.0, 0.3333, 0.4635], ["Si", 0.1667, 0.6667, 0.4233], ["Si", 0.3333, 0.0, 0.4233], ["Si", 0.1667, 0.1667, 0.4233], ["Si", 0.3333, 0.5, 0.4233], ["Si", 0.5, 0.8333, 0.4233], ["Si", 0.5, 0.3333, 0.4233], ["Si", 0.6667, 0.6667, 0.4233], ["Si", 0.8333, 0.0, 0.4233], ["Si", 0.6667, 0.1667, 0.4233], ["Si", 0.8333, 0.5, 0.4233], ["Si", 0.0, 0.8333, 0.4233], ["Si", 0.0, 0.3333, 0.4233], ["C", 1.0, 0.5, 0.41], ["C", 0.1667, 0.8333, 0.41], ["C", 0.0, 0.0, 0.41], ["C", 0.1667, 0.3333, 0.41], ["C", 0.3333, 0.6667, 0.41], ["C", 0.3333, 0.1667, 0.41], ["C", 0.5, 0.5, 0.41], ["C", 0.6667, 0.8333, 0.41], ["C", 0.5, 1.0, 0.41], ["C", 0.6667, 0.3333, 0.41], ["C", 0.8333, 0.6667, 0.41], ["C", 0.8333, 0.1667, 0.41], ["Si", 1.0, 0.5, 0.3696], ["Si", 0.1667, 0.8333, 0.3696], ["Si", 0.0, 0.0, 0.3696], ["Si", 0.1667, 0.3333, 0.3696], ["Si", 0.3333, 0.6667, 0.3696], ["Si", 0.3333, 0.1667, 0.3696], ["Si", 0.5, 0.5, 0.3696], ["Si", 0.6667, 0.8333, 0.3696], ["Si", 0.5, 1.0, 0.3696], ["Si", 0.6667, 0.3333, 0.3696], ["Si", 0.8333, 0.6667, 0.3696], ["Si", 0.8333, 0.1667, 0.3696], ["C", 0.1667, 0.6667, 0.3561], ["C", 0.3333, 0.0, 0.3561], ["C", 0.1667, 0.1667, 0.3561], ["C", 0.3333, 0.5, 0.3561], ["C", 0.5, 0.8333, 0.3561], ["C", 0.5, 0.3333, 0.3561], ["C", 0.6667, 0.6667, 0.3561], ["C", 0.8333, 0.0, 0.3561], ["C", 0.6667, 0.1667, 0.3561], ["C", 0.8333, 0.5, 0.3561], ["C", 0.0, 0.8333, 0.3561], ["C", 0.0, 0.3333, 0.3561], ["H", 0.1667, 0.6667, 0.3333], ["H", 0.3333, 0.0, 0.3333], ["H", 0.1667, 0.1667, 0.3333], ["H", 0.3333, 0.5, 0.3333], ["H", 0.5, 0.8333, 0.3333], ["H", 0.5, 0.3333, 0.3333], ["H", 0.6667, 0.6667, 0.3333], ["H", 0.8333, 0.0, 0.3333], ["H", 0.6667, 0.1667, 0.3333], ["H", 0.8333, 0.5, 0.3333], ["H", 0.0, 0.8333, 0.3333], ["H", 0.0, 0.3333, 0.3333], ["Si", 0.0022, 0.5039, 0.0021], ["Si", 0.1673, 0.8339, 0.9999], ["Si", 0.9991, 0.0025, 0.9996], ["Si", 0.1664, 0.3395, 0.0011], ["Si", 0.3328, 0.6709, 0.003], ["Si", 0.3354, 0.1708, 0.9993], ["Si", 0.4979, 0.5029, 0.0004], ["Si", 0.6687, 0.8382, 0.9995], ["Si", 0.4982, 0.0009, 0.999], ["Si", 0.6719, 0.3357, 0.9988], ["Si", 0.8298, 0.6694, 0.9961], ["Si", 0.834, 0.1709, 0.0], ["C", 0.167, 0.6701, 0.015], ["C", 0.3329, 0.0029, 0.0129], ["C", 0.1672, 0.1701, 0.0123], ["C", 0.3337, 0.5034, 0.0147], ["C", 0.502, 0.8374, 0.0134], ["C", 0.5029, 0.3372, 0.0123], ["C", 0.6661, 0.6691, 0.0123], ["C", 0.8342, 0.0034, 0.0134], ["C", 0.6643, 0.1664, 0.013], ["C", 0.8337, 0.5059, 0.0127], ["C", 0.9986, 0.8338, 0.0117], ["C", 0.0002, 0.3356, 0.0146], ["Si", 0.1665, 0.6673, 0.0545], ["Si", 0.3334, 0.0007, 0.0534], ["Si", 0.1665, 0.1669, 0.0533], ["Si", 0.3335, 0.5005, 0.0544], ["Si", 0.5011, 0.8347, 0.0538], ["Si", 0.5009, 0.334, 0.0532], ["Si", 0.667, 0.667, 0.0531], ["Si", 0.8334, 0.0006, 0.0535], ["Si", 0.666, 0.1664, 0.0533], ["Si", 0.833, 0.5016, 0.0532], ["Si", 0.9991, 0.8326, 0.0528], ["Si", 0.9998, 0.3333, 0.0542], ["C", 0.1667, 0.5, 0.067], ["C", 0.3333, 0.8333, 0.067], ["C", 0.1667, 1.0, 0.067], ["C", 0.3333, 0.3333, 0.067], ["C", 0.5, 0.6667, 0.067], ["C", 0.5, 0.1667, 0.067], ["C", 0.6667, 0.5, 0.067], ["C", 0.8333, 0.8333, 0.067], ["C", 0.6667, 1.0, 0.067], ["C", 0.8333, 0.3333, 0.067], ["C", 0.0, 0.6667, 0.067], ["C", 0.0, 0.1667, 0.067], ["Si", 0.1667, 0.5, 0.1074], ["Si", 0.3333, 0.8333, 0.1074], ["Si", 0.1667, 1.0, 0.1074], ["Si", 0.3333, 0.3333, 0.1074], ["Si", 0.5, 0.6667, 0.1074], ["Si", 0.5, 0.1667, 0.1074], ["Si", 0.6667, 0.5, 0.1074], ["Si", 0.8333, 0.8333, 0.1074], ["Si", 0.6667, 1.0, 0.1074], ["Si", 0.8333, 0.3333, 0.1074], ["Si", 0.0, 0.6667, 0.1074], ["Si", 0.0, 0.1667, 0.1074], ["C", 0.1667, 0.6667, 0.1208], ["C", 0.3333, 0.0, 0.1208], ["C", 0.1667, 0.1667, 0.1208], ["C", 0.3333, 0.5, 0.1208], ["C", 0.5, 0.8333, 0.1208], ["C", 0.5, 0.3333, 0.1208], ["C", 0.6667, 0.6667, 0.1208], ["C", 0.8333, 0.0, 0.1208], ["C", 0.6667, 0.1667, 0.1208], ["C", 0.8333, 0.5, 0.1208], ["C", 0.0, 0.8333, 0.1208], ["C", 0.0, 0.3333, 0.1208], ["Si", 0.1667, 0.6667, 0.1611], ["Si", 0.3333, 0.0, 0.1611], ["Si", 0.1667, 0.1667, 0.1611], ["Si", 0.3333, 0.5, 0.1611], ["Si", 0.5, 0.8333, 0.1611], ["Si", 0.5, 0.3333, 0.1611], ["Si", 0.6667, 0.6667, 0.1611], ["Si", 0.8333, 0.0, 0.1611], ["Si", 0.6667, 0.1667, 0.1611], ["Si", 0.8333, 0.5, 0.1611], ["Si", 0.0, 0.8333, 0.1611], ["Si", 0.0, 0.3333, 0.1611], ["C", 1.0, 0.5, 0.1744], ["C", 0.1667, 0.8333, 0.1744], ["C", 0.0, 0.0, 0.1744], ["C", 0.1667, 0.3333, 0.1744], ["C", 0.3333, 0.6667, 0.1744], ["C", 0.3333, 0.1667, 0.1744], ["C", 0.5, 0.5, 0.1744], ["C", 0.6667, 0.8333, 0.1744], ["C", 0.5, 1.0, 0.1744], ["C", 0.6667, 0.3333, 0.1744], ["C", 0.8333, 0.6667, 0.1744], ["C", 0.8333, 0.1667, 0.1744], ["Si", 1.0, 0.5, 0.2147], ["Si", 0.1667, 0.8333, 0.2147], ["Si", 0.0, 0.0, 0.2147], ["Si", 0.1667, 0.3333, 0.2147], ["Si", 0.3333, 0.6667, 0.2147], ["Si", 0.3333, 0.1667, 0.2147], ["Si", 0.5, 0.5, 0.2147], ["Si", 0.6667, 0.8333, 0.2147], ["Si", 0.5, 1.0, 0.2147], ["Si", 0.6667, 0.3333, 0.2147], ["Si", 0.8333, 0.6667, 0.2147], ["Si", 0.8333, 0.1667, 0.2147], ["C", 0.1667, 0.6667, 0.2282], ["C", 0.3333, 0.0, 0.2282], ["C", 0.1667, 0.1667, 0.2282], ["C", 0.3333, 0.5, 0.2282], ["C", 0.5, 0.8333, 0.2282], ["C", 0.5, 0.3333, 0.2282], ["C", 0.6667, 0.6667, 0.2282], ["C", 0.8333, 0.0, 0.2282], ["C", 0.6667, 0.1667, 0.2282], ["C", 0.8333, 0.5, 0.2282], ["C", 0.0, 0.8333, 0.2282], ["C", 0.0, 0.3333, 0.2282], ["H", 0.1667, 0.6667, 0.251], ["H", 0.3333, 0.0, 0.251], ["H", 0.1667, 0.1667, 0.251], ["H", 0.3333, 0.5, 0.251], ["H", 0.5, 0.8333, 0.251], ["H", 0.5, 0.3333, 0.251], ["H", 0.6667, 0.6667, 0.251], ["H", 0.8333, 0.0, 0.251], ["H", 0.6667, 0.1667, 0.251], ["H", 0.8333, 0.5, 0.251], ["H", 0.0, 0.8333, 0.251], ["H", 0.0, 0.3333, 0.251], ["O", 0.1925, 0.3435, 0.6196], ["O", 0.3255, 0.8028, 0.6625], ["O", 0.5719, 0.8531, 0.8645], ["Ti", 0.213, 0.4855, 0.738], ["O", 0.3319, 0.6759, 0.745], ["O", 0.8152, 0.6813, 0.9609], ["O", 0.9896, 0.2536, 0.8165], ["O", 0.5807, 0.4002, 0.9189], ["Ta", 0.6335, 0.892, 0.8158], ["O", 0.0783, 0.4274, 0.7689], ["Ti", 0.7552, 0.5681, 0.9151], ["O", 0.3886, 0.3133, 0.8456], ["Ti", 0.9341, 0.1919, 0.892], ["O", 0.9843, 0.9941, 0.9646], ["Ta", 0.5036, 0.8491, 0.6478], ["O", 0.0092, 0.5011, 0.9675], ["Ta", 0.6834, 0.3981, 0.7865], ["O", 0.8686, 0.4993, 0.9198], ["O", 0.5698, 0.6903, 0.8243], ["Ti", 0.0439, 0.3599, 0.6822], ["O", 0.7907, 0.7717, 0.6727], ["O", 0.4823, 0.3116, 0.7194], ["O", 0.0682, 0.7225, 0.8745], ["O", 0.8603, 0.3117, 0.6709], ["O", 0.9468, 0.7384, 0.8231], ["O", 0.3279, 0.6732, 0.9676], ["Ti", 0.1438, 0.132, 0.6489], ["O", 0.8157, 0.2124, 0.8678], ["O", 0.4692, 0.9931, 0.7362], ["O", 0.8234, 0.513, 0.759], ["O", 0.4103, 0.5336, 0.8671], ["O", 0.104, 0.9803, 0.6716], ["Ti", 0.9004, 0.3917, 0.7504], ["Ti", 0.2925, 0.311, 0.8781], ["Ti", 0.497, 0.2971, 0.651], ["O", 0.8113, 0.3053, 0.7862], ["O", 0.0019, 0.6851, 0.6675], ["O", 0.218, 0.8605, 0.7692], ["Ta", 0.9127, 0.6001, 0.8504], ["O", 0.051, 0.7661, 0.7195], ["O", 0.2127, 0.086, 0.7298], ["O", 0.3815, 0.6983, 0.9173], ["O", 0.2774, 0.4453, 0.8071], ["O", 0.9596, 0.8279, 0.9143], ["Ti", 0.5551, 0.1859, 0.7302], ["Ti", 0.8569, 0.9529, 0.7561], ["O", 0.0456, 0.1997, 0.6707], ["Ta", 0.5124, 0.7055, 0.8892], ["O", 0.5447, 0.2315, 0.7683], ["Ti", 0.1319, 0.6812, 0.6452], ["O", 0.2822, 0.9073, 0.9117], ["O", 0.8391, 0.9423, 0.8272], ["Ta", 0.0985, 0.9044, 0.7466], ["Ta", 0.1214, 0.2689, 0.7868], ["O", 0.9858, 0.4752, 0.8434], ["O", 0.4861, 0.6592, 0.6612], ["Ti", 0.3248, 0.5147, 0.6407], ["O", 0.7645, 0.5794, 0.8757], ["Ti", 0.1211, 0.8937, 0.8912], ["Ti", 0.9664, 0.8152, 0.6872], ["O", 0.3432, 0.1814, 0.9645], ["O", 0.4843, 0.5011, 0.619], ["O", 0.301, 0.1724, 0.9019], ["Ti", 0.4021, 0.289, 0.9316], ["Ti", 0.3277, 0.5178, 0.9473], ["O", 0.5572, 0.47, 0.7952], ["O", 0.9721, 0.3227, 0.918], ["O", 0.5536, 0.1951, 0.6717], ["O", 0.8511, 0.0183, 0.9128], ["O", 0.1693, 0.8241, 0.6188], ["O", 0.1823, 0.823, 0.9653], ["O", 0.182, 0.3678, 0.9661], ["O", 0.7401, 0.4107, 0.8264], ["O", 0.0164, 0.5299, 0.6192], ["Ta", 0.8366, 0.8766, 0.9379], ["O", 0.0324, 0.4413, 0.7183], ["O", 0.4729, 0.5001, 0.9648], ["O", 0.4766, 0.9785, 0.9638], ["O", 0.6429, 0.8142, 0.62], ["O", 0.3236, 0.2684, 0.6711], ["O", 0.0945, 0.9742, 0.8585], ["O", 0.6769, 0.085, 0.8225], ["O", 0.5066, 0.9831, 0.6187], ["O", 0.6844, 0.849, 0.9647], ["O", 0.6915, 0.8898, 0.7769], ["O", 0.4513, 0.8487, 0.7981], ["O", 0.1073, 0.2474, 0.8732], ["O", 0.3303, 0.1754, 0.6215], ["Ti", 0.3043, 0.2734, 0.714], ["Ti", 0.6693, 0.6516, 0.6462], ["O", 0.6649, 0.7146, 0.9124], ["O", 0.6966, 0.3382, 0.9647], ["O", 0.3312, 0.412, 0.9161], ["O", 0.9141, 0.9011, 0.7238], ["O", 0.6445, 0.0048, 0.6677], ["Ti", 0.3803, 0.8459, 0.7628], ["Ta", 0.8394, 0.2793, 0.829], ["Ta", 0.4459, 0.4893, 0.8245], ["O", 0.0194, 0.0273, 0.6194], ["O", 0.1703, 0.5148, 0.6604], ["O", 0.2602, 0.3441, 0.7533], ["O", 0.9662, 0.1445, 0.7603], ["O", 0.6431, 0.3024, 0.6212], ["O", 0.8141, 0.1714, 0.6197], ["Ti", 0.3281, 0.8396, 0.9422], ["O", 0.3343, 0.659, 0.6171], ["O", 0.1397, 0.1202, 0.8036], ["O", 0.6159, 0.4795, 0.6633], ["O", 0.8423, 0.1922, 0.966], ["Ti", 0.7103, 0.1895, 0.65], ["Ti", 0.8704, 0.3614, 0.9459], ["Ti", 0.0027, 0.9417, 0.823], ["O", 0.2442, 0.4121, 0.7041], ["O", 0.747, 0.254, 0.7295], ["O", 0.9639, 0.8896, 0.777], ["O", 0.8009, 0.6613, 0.6192]]}, "structure_after_r2scan": {"lattice_angstrom": [[9.228, 5.328, 0.0], [-9.228, 5.328, 0.0], [0.0, 0.0, 46.899]], "sites_fractional": [["Si", 0.0029, 0.5011, 0.5849], ["Si", 0.166, 0.83, 0.5844], ["Si", 0.0022, 0.0008, 0.585], ["Si", 0.1689, 0.332, 0.5839], ["Si", 0.3322, 0.6643, 0.5811], ["Si", 0.3321, 0.1653, 0.5854], ["Si", 0.4977, 0.4982, 0.5831], ["Si", 0.664, 0.8283, 0.5846], ["Si", 0.5014, 0.9962, 0.5838], ["Si", 0.6645, 0.3265, 0.5851], ["Si", 0.8278, 0.6628, 0.5849], ["Si", 0.8322, 0.1651, 0.5843], ["C", 0.1666, 0.6659, 0.5698], ["C", 0.3338, 0.9992, 0.572], ["C", 0.1677, 0.1657, 0.5708], ["C", 0.3324, 0.498, 0.5695], ["C", 0.5, 0.831, 0.5701], ["C", 0.4996, 0.3311, 0.5717], ["C", 0.6645, 0.6643, 0.5703], ["C", 0.8327, 0.9973, 0.5721], ["C", 0.6658, 0.1636, 0.5704], ["C", 0.832, 0.4966, 0.5723], ["C", 0.9982, 0.8309, 0.5721], ["C", 0.0009, 0.3322, 0.5717], ["Si", 0.1663, 0.6665, 0.5302], ["Si", 0.3334, 0.0001, 0.5312], ["Si", 0.167, 0.1665, 0.5308], ["Si", 0.333, 0.4994, 0.5299], ["Si", 0.5003, 0.8331, 0.5302], ["Si", 0.4999, 0.3327, 0.531], ["Si", 0.6663, 0.6664, 0.5305], ["Si", 0.8332, 0.9992, 0.5312], ["Si", 0.6664, 0.1662, 0.5306], ["Si", 0.8329, 0.4991, 0.5314], ["Si", 0.9994, 0.8328, 0.5313], ["Si", 0.0002, 0.3332, 0.5311], ["C", 0.1667, 0.5, 0.5173], ["C", 0.3333, 0.8333, 0.5173], ["C", 0.1667, 1.0, 0.5173], ["C", 0.3333, 0.3333, 0.5173], ["C", 0.5, 0.6667, 0.5173], ["C", 0.5, 0.1667, 0.5173], ["C", 0.6667, 0.5, 0.5173], ["C", 0.8333, 0.8333, 0.5173], ["C", 0.6667, 1.0, 0.5173], ["C", 0.8333, 0.3333, 0.5173], ["C", 0.0, 0.6667, 0.5173], ["C", 0.0, 0.1667, 0.5173], ["Si", 0.1667, 0.5, 0.4769], ["Si", 0.3333, 0.8333, 0.4769], ["Si", 0.1667, 1.0, 0.4769], ["Si", 0.3333, 0.3333, 0.4769], ["Si", 0.5, 0.6667, 0.4769], ["Si", 0.5, 0.1667, 0.4769], ["Si", 0.6667, 0.5, 0.4769], ["Si", 0.8333, 0.8333, 0.4769], ["Si", 0.6667, 1.0, 0.4769], ["Si", 0.8333, 0.3333, 0.4769], ["Si", 0.0, 0.6667, 0.4769], ["Si", 0.0, 0.1667, 0.4769], ["C", 0.1667, 0.6667, 0.4635], ["C", 0.3333, 0.0, 0.4635], ["C", 0.1667, 0.1667, 0.4635], ["C", 0.3333, 0.5, 0.4635], ["C", 0.5, 0.8333, 0.4635], ["C", 0.5, 0.3333, 0.4635], ["C", 0.6667, 0.6667, 0.4635], ["C", 0.8333, 0.0, 0.4635], ["C", 0.6667, 0.1667, 0.4635], ["C", 0.8333, 0.5, 0.4635], ["C", 0.0, 0.8333, 0.4635], ["C", 0.0, 0.3333, 0.4635], ["Si", 0.1667, 0.6667, 0.4233], ["Si", 0.3333, 0.0, 0.4233], ["Si", 0.1667, 0.1667, 0.4233], ["Si", 0.3333, 0.5, 0.4233], ["Si", 0.5, 0.8333, 0.4233], ["Si", 0.5, 0.3333, 0.4233], ["Si", 0.6667, 0.6667, 0.4233], ["Si", 0.8333, 0.0, 0.4233], ["Si", 0.6667, 0.1667, 0.4233], ["Si", 0.8333, 0.5, 0.4233], ["Si", 0.0, 0.8333, 0.4233], ["Si", 0.0, 0.3333, 0.4233], ["C", 1.0, 0.5, 0.41], ["C", 0.1667, 0.8333, 0.41], ["C", 0.0, 0.0, 0.41], ["C", 0.1667, 0.3333, 0.41], ["C", 0.3333, 0.6667, 0.41], ["C", 0.3333, 0.1667, 0.41], ["C", 0.5, 0.5, 0.41], ["C", 0.6667, 0.8333, 0.41], ["C", 0.5, 1.0, 0.41], ["C", 0.6667, 0.3333, 0.41], ["C", 0.8333, 0.6667, 0.41], ["C", 0.8333, 0.1667, 0.41], ["Si", 1.0, 0.5, 0.3696], ["Si", 0.1667, 0.8333, 0.3696], ["Si", 0.0, 0.0, 0.3696], ["Si", 0.1667, 0.3333, 0.3696], ["Si", 0.3333, 0.6667, 0.3696], ["Si", 0.3333, 0.1667, 0.3696], ["Si", 0.5, 0.5, 0.3696], ["Si", 0.6667, 0.8333, 0.3696], ["Si", 0.5, 1.0, 0.3696], ["Si", 0.6667, 0.3333, 0.3696], ["Si", 0.8333, 0.6667, 0.3696], ["Si", 0.8333, 0.1667, 0.3696], ["C", 0.1667, 0.6667, 0.3561], ["C", 0.3333, 0.0, 0.3561], ["C", 0.1667, 0.1667, 0.3561], ["C", 0.3333, 0.5, 0.3561], ["C", 0.5, 0.8333, 0.3561], ["C", 0.5, 0.3333, 0.3561], ["C", 0.6667, 0.6667, 0.3561], ["C", 0.8333, 0.0, 0.3561], ["C", 0.6667, 0.1667, 0.3561], ["C", 0.8333, 0.5, 0.3561], ["C", 0.0, 0.8333, 0.3561], ["C", 0.0, 0.3333, 0.3561], ["H", 0.1667, 0.6667, 0.3333], ["H", 0.3333, 0.0, 0.3333], ["H", 0.1667, 0.1667, 0.3333], ["H", 0.3333, 0.5, 0.3333], ["H", 0.5, 0.8333, 0.3333], ["H", 0.5, 0.3333, 0.3333], ["H", 0.6667, 0.6667, 0.3333], ["H", 0.8333, 0.0, 0.3333], ["H", 0.6667, 0.1667, 0.3333], ["H", 0.8333, 0.5, 0.3333], ["H", 0.0, 0.8333, 0.3333], ["H", 0.0, 0.3333, 0.3333], ["Si", 0.0, 0.5015, 0.0008], ["Si", 0.1673, 0.833, 0.0004], ["Si", 0.9998, 0.0007, 0.0004], ["Si", 0.166, 0.3365, 0.0015], ["Si", 0.331, 0.6671, 0.0019], ["Si", 0.3324, 0.17, 0.0002], ["Si", 0.4968, 0.5012, 0.0014], ["Si", 0.6691, 0.8363, 0.9993], ["Si", 0.4964, 0.9984, 0.9989], ["Si", 0.6612, 0.3335, 0.999], ["Si", 0.8321, 0.6697, 0.9987], ["Si", 0.8323, 0.1713, 0.9991], ["C", 0.1652, 0.6671, 0.0143], ["C", 0.3327, 0.0018, 0.013], ["C", 0.1651, 0.1679, 0.0132], ["C", 0.3325, 0.5021, 0.0148], ["C", 0.501, 0.8347, 0.0128], ["C", 0.4989, 0.3358, 0.014], ["C", 0.6659, 0.6683, 0.013], ["C", 0.8334, 0.004, 0.0128], ["C", 0.6631, 0.1665, 0.0121], ["C", 0.831, 0.5011, 0.012], ["C", 0.0003, 0.8334, 0.013], ["C", 0.9984, 0.3344, 0.0139], ["Si", 0.1661, 0.6665, 0.0542], ["Si", 0.3334, 0.0004, 0.0534], ["Si", 0.1662, 0.1666, 0.0536], ["Si", 0.3333, 0.5005, 0.0544], ["Si", 0.5008, 0.8338, 0.0535], ["Si", 0.5002, 0.3337, 0.0539], ["Si", 0.6666, 0.6669, 0.0535], ["Si", 0.8332, 0.0009, 0.0533], ["Si", 0.6655, 0.1663, 0.053], ["Si", 0.8325, 0.5002, 0.0531], ["Si", 0.0001, 0.833, 0.0534], ["Si", 0.9994, 0.3331, 0.0539], ["C", 0.1667, 0.5, 0.067], ["C", 0.3333, 0.8333, 0.067], ["C", 0.1667, 1.0, 0.067], ["C", 0.3333, 0.3333, 0.067], ["C", 0.5, 0.6667, 0.067], ["C", 0.5, 0.1667, 0.067], ["C", 0.6667, 0.5, 0.067], ["C", 0.8333, 0.8333, 0.067], ["C", 0.6667, 1.0, 0.067], ["C", 0.8333, 0.3333, 0.067], ["C", 0.0, 0.6667, 0.067], ["C", 0.0, 0.1667, 0.067], ["Si", 0.1667, 0.5, 0.1074], ["Si", 0.3333, 0.8333, 0.1074], ["Si", 0.1667, 1.0, 0.1074], ["Si", 0.3333, 0.3333, 0.1074], ["Si", 0.5, 0.6667, 0.1074], ["Si", 0.5, 0.1667, 0.1074], ["Si", 0.6667, 0.5, 0.1074], ["Si", 0.8333, 0.8333, 0.1074], ["Si", 0.6667, 1.0, 0.1074], ["Si", 0.8333, 0.3333, 0.1074], ["Si", 0.0, 0.6667, 0.1074], ["Si", 0.0, 0.1667, 0.1074], ["C", 0.1667, 0.6667, 0.1208], ["C", 0.3333, 0.0, 0.1208], ["C", 0.1667, 0.1667, 0.1208], ["C", 0.3333, 0.5, 0.1208], ["C", 0.5, 0.8333, 0.1208], ["C", 0.5, 0.3333, 0.1208], ["C", 0.6667, 0.6667, 0.1208], ["C", 0.8333, 0.0, 0.1208], ["C", 0.6667, 0.1667, 0.1208], ["C", 0.8333, 0.5, 0.1208], ["C", 0.0, 0.8333, 0.1208], ["C", 0.0, 0.3333, 0.1208], ["Si", 0.1667, 0.6667, 0.1611], ["Si", 0.3333, 0.0, 0.1611], ["Si", 0.1667, 0.1667, 0.1611], ["Si", 0.3333, 0.5, 0.1611], ["Si", 0.5, 0.8333, 0.1611], ["Si", 0.5, 0.3333, 0.1611], ["Si", 0.6667, 0.6667, 0.1611], ["Si", 0.8333, 0.0, 0.1611], ["Si", 0.6667, 0.1667, 0.1611], ["Si", 0.8333, 0.5, 0.1611], ["Si", 0.0, 0.8333, 0.1611], ["Si", 0.0, 0.3333, 0.1611], ["C", 1.0, 0.5, 0.1744], ["C", 0.1667, 0.8333, 0.1744], ["C", 0.0, 0.0, 0.1744], ["C", 0.1667, 0.3333, 0.1744], ["C", 0.3333, 0.6667, 0.1744], ["C", 0.3333, 0.1667, 0.1744], ["C", 0.5, 0.5, 0.1744], ["C", 0.6667, 0.8333, 0.1744], ["C", 0.5, 1.0, 0.1744], ["C", 0.6667, 0.3333, 0.1744], ["C", 0.8333, 0.6667, 0.1744], ["C", 0.8333, 0.1667, 0.1744], ["Si", 1.0, 0.5, 0.2147], ["Si", 0.1667, 0.8333, 0.2147], ["Si", 0.0, 0.0, 0.2147], ["Si", 0.1667, 0.3333, 0.2147], ["Si", 0.3333, 0.6667, 0.2147], ["Si", 0.3333, 0.1667, 0.2147], ["Si", 0.5, 0.5, 0.2147], ["Si", 0.6667, 0.8333, 0.2147], ["Si", 0.5, 1.0, 0.2147], ["Si", 0.6667, 0.3333, 0.2147], ["Si", 0.8333, 0.6667, 0.2147], ["Si", 0.8333, 0.1667, 0.2147], ["C", 0.1667, 0.6667, 0.2282], ["C", 0.3333, 0.0, 0.2282], ["C", 0.1667, 0.1667, 0.2282], ["C", 0.3333, 0.5, 0.2282], ["C", 0.5, 0.8333, 0.2282], ["C", 0.5, 0.3333, 0.2282], ["C", 0.6667, 0.6667, 0.2282], ["C", 0.8333, 0.0, 0.2282], ["C", 0.6667, 0.1667, 0.2282], ["C", 0.8333, 0.5, 0.2282], ["C", 0.0, 0.8333, 0.2282], ["C", 0.0, 0.3333, 0.2282], ["H", 0.1667, 0.6667, 0.251], ["H", 0.3333, 0.0, 0.251], ["H", 0.1667, 0.1667, 0.251], ["H", 0.3333, 0.5, 0.251], ["H", 0.5, 0.8333, 0.251], ["H", 0.5, 0.3333, 0.251], ["H", 0.6667, 0.6667, 0.251], ["H", 0.8333, 0.0, 0.251], ["H", 0.6667, 0.1667, 0.251], ["H", 0.8333, 0.5, 0.251], ["H", 0.0, 0.8333, 0.251], ["H", 0.0, 0.3333, 0.251], ["O", 0.1954, 0.3465, 0.6189], ["O", 0.3296, 0.799, 0.6622], ["O", 0.5645, 0.8216, 0.8605], ["Ti", 0.262, 0.4531, 0.7372], ["O", 0.3716, 0.6432, 0.747], ["O", 0.8315, 0.6899, 0.964], ["O", 0.046, 0.2188, 0.8188], ["O", 0.6182, 0.4756, 0.9172], ["Ta", 0.6505, 0.8606, 0.8163], ["O", 0.1267, 0.3909, 0.7704], ["Ti", 0.7961, 0.563, 0.9047], ["O", 0.4663, 0.2981, 0.8513], ["Ti", 0.0212, 0.1867, 0.8965], ["O", 0.9893, 0.9862, 0.9657], ["Ta", 0.5078, 0.8445, 0.6473], ["O", 0.0041, 0.5002, 0.9656], ["Ta", 0.7296, 0.3539, 0.7887], ["O", 0.8437, 0.4287, 0.914], ["O", 0.5994, 0.6628, 0.8235], ["Ti", 0.0392, 0.3437, 0.6806], ["O", 0.7862, 0.7491, 0.6742], ["O", 0.5202, 0.264, 0.7204], ["O", 0.0551, 0.6533, 0.8782], ["O", 0.8619, 0.3048, 0.6709], ["O", 0.9864, 0.6942, 0.8192], ["O", 0.3257, 0.6647, 0.9665], ["Ti", 0.1493, 0.1097, 0.6494], ["O", 0.8999, 0.1906, 0.8706], ["O", 0.5005, 0.9554, 0.7369], ["O", 0.8691, 0.4653, 0.761], ["O", 0.4569, 0.512, 0.8687], ["O", 0.0938, 0.9527, 0.6711], ["Ti", 0.9452, 0.3419, 0.7532], ["Ti", 0.3781, 0.3008, 0.8848], ["Ti", 0.4993, 0.2802, 0.6491], ["O", 0.8573, 0.2611, 0.7886], ["O", 0.9989, 0.6624, 0.6665], ["O", 0.238, 0.8187, 0.7666], ["Ta", 0.9362, 0.5547, 0.846], ["O", 0.0549, 0.7309, 0.7181], ["O", 0.2351, 0.0485, 0.7292], ["O", 0.383, 0.6733, 0.9158], ["O", 0.3356, 0.3921, 0.8082], ["O", 0.9449, 0.7697, 0.9139], ["Ti", 0.5953, 0.1489, 0.7337], ["Ti", 0.877, 0.9226, 0.7577], ["O", 0.0672, 0.1989, 0.6704], ["Ta", 0.5213, 0.6897, 0.8885], ["O", 0.5815, 0.1906, 0.7718], ["Ti", 0.1375, 0.6742, 0.6444], ["O", 0.2759, 0.8768, 0.9106], ["O", 0.8655, 0.8987, 0.8243], ["Ta", 0.1165, 0.8673, 0.7456], ["Ta", 0.1695, 0.2321, 0.7871], ["O", 0.0343, 0.4509, 0.8404], ["O", 0.4903, 0.6566, 0.6603], ["Ti", 0.3259, 0.5115, 0.6398], ["O", 0.7719, 0.5476, 0.8661], ["Ti", 0.1108, 0.8332, 0.8907], ["Ti", 0.9614, 0.7874, 0.6874], ["O", 0.3421, 0.1859, 0.9658], ["O", 0.4847, 0.4999, 0.6183], ["O", 0.4287, 0.205, 0.9104], ["Ti", 0.4881, 0.321, 0.942], ["Ti", 0.3223, 0.4961, 0.9451], ["O", 0.629, 0.4503, 0.7996], ["O", 0.0502, 0.3412, 0.919], ["O", 0.5604, 0.1786, 0.6681], ["O", 0.9195, 0.0177, 0.915], ["O", 0.1682, 0.8185, 0.619], ["O", 0.1845, 0.8219, 0.9655], ["O", 0.1782, 0.3583, 0.9668], ["O", 0.7769, 0.3553, 0.8293], ["O", 0.0244, 0.5213, 0.6191], ["Ta", 0.8423, 0.8513, 0.9403], ["O", 0.0742, 0.3977, 0.7195], ["O", 0.4769, 0.4941, 0.966], ["O", 0.4766, 0.9732, 0.9636], ["O", 0.644, 0.8094, 0.6195], ["O", 0.3293, 0.2161, 0.6734], ["O", 0.1035, 0.9164, 0.8578], ["O", 0.7249, 0.0569, 0.8267], ["O", 0.5146, 0.9835, 0.6187], ["O", 0.6902, 0.8441, 0.9642], ["O", 0.7075, 0.866, 0.7764], ["O", 0.4733, 0.8293, 0.7998], ["O", 0.1838, 0.2039, 0.8798], ["O", 0.3298, 0.1707, 0.6209], ["Ti", 0.3455, 0.2409, 0.7143], ["Ti", 0.666, 0.6396, 0.6461], ["O", 0.6886, 0.7461, 0.9096], ["O", 0.6433, 0.3318, 0.9641], ["O", 0.3494, 0.3944, 0.9189], ["O", 0.9297, 0.8757, 0.7244], ["O", 0.6561, 0.9969, 0.6669], ["Ti", 0.4049, 0.8108, 0.7633], ["Ta", 0.8974, 0.2428, 0.8318], ["Ta", 0.5048, 0.4603, 0.8277], ["O", 0.0232, 0.0214, 0.6195], ["O", 0.1796, 0.5079, 0.6628], ["O", 0.298, 0.303, 0.7532], ["O", 0.9993, 0.1127, 0.7625], ["O", 0.6467, 0.2982, 0.62], ["O", 0.8232, 0.1688, 0.6188], ["Ti", 0.3278, 0.8273, 0.944], ["O", 0.334, 0.6594, 0.6171], ["O", 0.1732, 0.0702, 0.802], ["O", 0.6036, 0.4629, 0.6626], ["O", 0.8353, 0.1938, 0.9643], ["Ti", 0.714, 0.1774, 0.6484], ["Ti", 0.9158, 0.3547, 0.9405], ["Ti", 0.0263, 0.8979, 0.8206], ["O", 0.3291, 0.4086, 0.7059], ["O", 0.7866, 0.2075, 0.7319], ["O", 0.9806, 0.8469, 0.7762], ["O", 0.7995, 0.655, 0.6192]]}, "definitions": "The barrier for holes is the channel's valence edge less the insulator's, and that for electrons is the insulator's conduction edge less the channel's. By our own rule, the glass's valence edge passes over one filled level for every 20 anions, which in oxides usually puts it 0.2 to 0.7 eV under the highest, and with nitrogen can put it further. Its conduction edge passes over up to as many empty levels that are spread over fewer than ten atoms.", "run_times": ["r²SCAN and HSE06 on the channel's crystal (8 atoms): 8 s on 16 vCPUs (Intel Xeon).", "melt, quench and vibrations of the glass with PET-MAD, 6 runs (104 atoms): 1,724 to 2,009 s each on 4 vCPUs (AMD EPYC).", "r²SCAN relaxation of the glass in the DFT code, 6 runs (104 atoms): 278 to 1,046 s each on 16 vCPUs (AMD EPYC, Intel Xeon).", "levels of the glass in the DFT code, once with HSE06 and twice with dielectric-dependent PBE0, 6 runs (104 atoms): 408 to 972 s each on 16 vCPUs (AMD EPYC, Intel Xeon).", "melt and quench of the insulator on the channel with PET-MAD, 10 runs (284 atoms): 1,342 to 14,908 s each on 16 vCPUs (AMD EPYC).", "r²SCAN relaxation of the stack in the DFT code, 10 runs (380 atoms): 251 to 681 s each on 16 vCPUs (AMD EPYC, Intel Xeon)."]}